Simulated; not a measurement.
{"series": "Ions by the loss of Br from SiOBrX, in the gas", "what_changes": "the ligand X", "about": "These values are gathered from the members' own records, and the series may have further members that aren't given here. A pair of members is compared in the methods that have both. The methods disagree on it if two put it in opposite orders, each by more than any stated margin, and it's otherwise too close to tell if one is within that margin. Signs are counted likewise. A percentage is null where the mean size is within the margin. Agreement between methods doesn't show that they're right.", "quantities": [{"quantity": "the threshold at 0 K of dissociative attachment, with the electron on what is lost, in eV", "methods_and_checks": ["A threshold is the least energy that an electron has to bring for the parts at rest, with no barrier or resonance calculated, and a negative one means that the step gives out energy. Single points in PySCF, in a triple-zeta basis with diffuse functions (quadruple zeta for CCSD(T)), on ωB97X-D3(BJ) structures, with a shared spin–orbit shift and, unless the value is vertical, zero-point energy. A member may never have been made. Each ion has the lowest form that any start reached. Other isomers weren't searched for, and may lie lower. Thresholds of attachment aren't checked against measurements."], "members": [{"member": "e⁻ + Si(O)HBr → Si(O)H + Br⁻ (X = H)", "ωB97M-V": 0.46, "PBE0-D3(BJ)": 0.46, "r²SCAN-D4": 0.4, "B2GP-PLYP-D3(BJ)": 0.47, "CCSD(T)": 0.45}, {"member": "e⁻ + SiOFBr → SiOF + Br⁻ (X = F)", "ωB97M-V": 0.39, "PBE0-D3(BJ)": 0.37, "r²SCAN-D4": 0.31, "B2GP-PLYP-D3(BJ)": 0.39, "CCSD(T)": 0.4}, {"member": "e⁻ + SiOClBr → SiOCl + Br⁻ (X = Cl)", "ωB97M-V": 0.32, "PBE0-D3(BJ)": 0.31, "r²SCAN-D4": 0.24, "B2GP-PLYP-D3(BJ)": 0.33, "CCSD(T)": 0.32}], "agreement": {"margin": 0.05, "all methods": {"on_each_member's_sign": {"agree": 3, "disagree": 0}, "on_each_pair's_order": {"agree": 2, "disagree": 0, "too_close_to_tell": 1}}, "PBE0-D3(BJ) against ωB97M-V": {"on_each_member's_sign": {"agree": 3, "disagree": 0}, "on_each_pair's_order": {"agree": 3, "disagree": 0}, "mean_difference": -0.01, "mean_absolute_difference_as_percent_of_the_mean_size": 2.6, "mean_absolute_difference_in_changes_between_members_as_percent_of_their_mean_size": 14.3}, "r²SCAN-D4 against ωB97M-V": {"on_each_member's_sign": {"agree": 3, "disagree": 0}, "on_each_pair's_order": {"agree": 3, "disagree": 0}, "mean_difference": -0.0733, "mean_absolute_difference_as_percent_of_the_mean_size": 18.8, "mean_absolute_difference_in_changes_between_members_as_percent_of_their_mean_size": 14.3}, "B2GP-PLYP-D3(BJ) against ωB97M-V": {"on_each_member's_sign": {"agree": 3, "disagree": 0}, "on_each_pair's_order": {"agree": 3, "disagree": 0}, "mean_difference": 0.00667, "mean_absolute_difference_as_percent_of_the_mean_size": 1.7, "mean_absolute_difference_in_changes_between_members_as_percent_of_their_mean_size": 7.1}, "CCSD(T) against ωB97M-V": {"on_each_member's_sign": {"agree": 3, "disagree": 0}, "on_each_pair's_order": {"agree": 2, "disagree": 0, "too_close_to_tell": 1}, "mean_difference": 0.0, "mean_absolute_difference_as_percent_of_the_mean_size": 1.7, "mean_absolute_difference_in_changes_between_members_as_percent_of_their_mean_size": 14.3}}}, {"quantity": "the threshold at 0 K of dissociative ionisation, in eV", "methods_and_checks": ["A threshold is the least energy that an electron has to bring for the parts at rest, with no barrier or resonance calculated, and a negative one means that the step gives out energy. Single points in PySCF, in a triple-zeta basis with diffuse functions (quadruple zeta for CCSD(T)), on ωB97X-D3(BJ) structures, with a shared spin–orbit shift and, unless the value is vertical, zero-point energy. A member may never have been made. Each ion has the lowest form that any start reached. Other isomers weren't searched for, and may lie lower. The check that follows covers only the members that are marked as within it. On 16 measured thresholds of dissociative ionisation (of halomethanes, three hydrides and three carbonyls), ωB97M-V is off by a mean of 0.25 eV (2.1%), which passes the limit of 3% that was set beforehand, as do its trends."], "members": [{"member": "e⁻ + Si(O)HBr → Si(O)H⁺ (rearranged) + Br + 2 e⁻ (X = H)", "note": "Si(O)H⁺ has 1 stretched or broken Si–H bond (2.50 Å) and 1 new O–H contact at a bonding distance (0.96 Å). So this value isn't comparable with an intact ion's.", "ωB97M-V": 9.7, "PBE0-D3(BJ)": 10.1, "r²SCAN-D4": 10.36, "B2GP-PLYP-D3(BJ)": 10.01, "CCSD(T)": 9.99}, {"member": "e⁻ + SiOFBr → SiOF⁺ + Br + 2 e⁻ (X = F)", "ωB97M-V": 13.68, "PBE0-D3(BJ)": 13.87, "r²SCAN-D4": 13.86, "B2GP-PLYP-D3(BJ)": 13.65, "CCSD(T)": 13.67}, {"member": "e⁻ + SiOClBr → SiOCl⁺ + Br + 2 e⁻ (X = Cl)", "ωB97M-V": 12.82, "PBE0-D3(BJ)": 13.0, "r²SCAN-D4": 12.99, "B2GP-PLYP-D3(BJ)": 12.81, "CCSD(T)": 12.83}], "agreement": {"margin": 0.05, "all methods": {"on_each_member's_sign": {"agree": 3, "disagree": 0}, "on_each_pair's_order": {"agree": 3, "disagree": 0}}, "PBE0-D3(BJ) against ωB97M-V": {"on_each_member's_sign": {"agree": 3, "disagree": 0}, "on_each_pair's_order": {"agree": 3, "disagree": 0}, "mean_difference": 0.257, "mean_absolute_difference_as_percent_of_the_mean_size": 2.1, "mean_absolute_difference_in_changes_between_members_as_percent_of_their_mean_size": 5.5}, "r²SCAN-D4 against ωB97M-V": {"on_each_member's_sign": {"agree": 3, "disagree": 0}, "on_each_pair's_order": {"agree": 3, "disagree": 0}, "mean_difference": 0.337, "mean_absolute_difference_as_percent_of_the_mean_size": 2.8, "mean_absolute_difference_in_changes_between_members_as_percent_of_their_mean_size": 12.3}, "B2GP-PLYP-D3(BJ) against ωB97M-V": {"on_each_member's_sign": {"agree": 3, "disagree": 0}, "on_each_pair's_order": {"agree": 3, "disagree": 0}, "mean_difference": 0.09, "mean_absolute_difference_as_percent_of_the_mean_size": 1.0, "mean_absolute_difference_in_changes_between_members_as_percent_of_their_mean_size": 8.5}, "CCSD(T) against ωB97M-V": {"on_each_member's_sign": {"agree": 3, "disagree": 0}, "on_each_pair's_order": {"agree": 3, "disagree": 0}, "mean_difference": 0.0967, "mean_absolute_difference_as_percent_of_the_mean_size": 0.9, "mean_absolute_difference_in_changes_between_members_as_percent_of_their_mean_size": 7.5}}}, {"quantity": "the threshold at 0 K of dissociative attachment, with the electron on what remains, in eV", "methods_and_checks": ["A threshold is the least energy that an electron has to bring for the parts at rest, with no barrier or resonance calculated, and a negative one means that the step gives out energy. Single points in PySCF, in a triple-zeta basis with diffuse functions (quadruple zeta for CCSD(T)), on ωB97X-D3(BJ) structures, with a shared spin–orbit shift and, unless the value is vertical, zero-point energy. A member may never have been made. Each ion has the lowest form that any start reached. Other isomers weren't searched for, and may lie lower. Thresholds of attachment aren't checked against measurements."], "members": [{"member": "e⁻ + Si(O)HBr → Si(O)H⁻ + Br (X = H)", "ωB97M-V": 1.66, "PBE0-D3(BJ)": 1.83, "r²SCAN-D4": 1.92, "B2GP-PLYP-D3(BJ)": 1.81, "CCSD(T)": 1.7}, {"member": "e⁻ + SiOFBr → SiOF⁻ + Br (X = F)", "ωB97M-V": 0.62, "PBE0-D3(BJ)": 0.83, "r²SCAN-D4": 0.95, "B2GP-PLYP-D3(BJ)": 0.77, "CCSD(T)": 0.7}, {"member": "e⁻ + SiOClBr → SiOCl⁻ + Br (X = Cl)", "ωB97M-V": 0.33, "PBE0-D3(BJ)": 0.56, "r²SCAN-D4": 0.66, "B2GP-PLYP-D3(BJ)": 0.48, "CCSD(T)": 0.41}], "agreement": {"margin": 0.05, "all methods": {"on_each_member's_sign": {"agree": 3, "disagree": 0}, "on_each_pair's_order": {"agree": 3, "disagree": 0}}, "PBE0-D3(BJ) against ωB97M-V": {"on_each_member's_sign": {"agree": 3, "disagree": 0}, "on_each_pair's_order": {"agree": 3, "disagree": 0}, "mean_difference": 0.203, "mean_absolute_difference_as_percent_of_the_mean_size": 23.4, "mean_absolute_difference_in_changes_between_members_as_percent_of_their_mean_size": 4.5}, "r²SCAN-D4 against ωB97M-V": {"on_each_member's_sign": {"agree": 3, "disagree": 0}, "on_each_pair's_order": {"agree": 3, "disagree": 0}, "mean_difference": 0.307, "mean_absolute_difference_as_percent_of_the_mean_size": 35.2, "mean_absolute_difference_in_changes_between_members_as_percent_of_their_mean_size": 5.3}, "B2GP-PLYP-D3(BJ) against ωB97M-V": {"on_each_member's_sign": {"agree": 3, "disagree": 0}, "on_each_pair's_order": {"agree": 3, "disagree": 0}, "mean_difference": 0.15, "mean_absolute_difference_as_percent_of_the_mean_size": 17.2, "mean_absolute_difference_in_changes_between_members_as_percent_of_their_mean_size": 0.0}, "CCSD(T) against ωB97M-V": {"on_each_member's_sign": {"agree": 3, "disagree": 0}, "on_each_pair's_order": {"agree": 3, "disagree": 0}, "mean_difference": 0.0667, "mean_absolute_difference_as_percent_of_the_mean_size": 7.7, "mean_absolute_difference_in_changes_between_members_as_percent_of_their_mean_size": 3.0}}}]}